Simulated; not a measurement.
{"material": "PdGa on ZnO(10-10)", "family": "contacts to zinc oxide and gallium oxide", "design": {"semiconductor": "ZnO", "face": "(10-10)", "contact": "PdGa"}, "name": "PdGa on ZnO(10-10)", "semiconductor": "ZnO", "semiconductor_face": "(10-10)", "contact": "PdGa", "contact_structure": "relaxed from COD 8103055", "contact_space_group": "P2_13", "spin": "none, so any magnetic order is left out", "terminating_element": null, "segregated_element": null, "method": "Periodic cells of alternating semiconductor and contact, each with two interfaces and its own orientation of the contact, which takes the strain. The learned potential PET-MAD chose each cell's endings and arrangement. Our DFT code then relaxed all but the semiconductor's middle in r²SCAN (PAW, 480 eV). A barrier joins r²SCAN's Fermi level to the bulk's HSE06 band edges through the electrostatic potential in that middle, with spin–orbit coupling in the valence edge. It and the interface energy are means of the cell's two interfaces. The interface energy is against the bulk semiconductor and the strained contact, whose strain energy is the learned potential's, at the chemical potentials given, which are in the middle of any range that is left free, and against the pure element for any added atoms. That with no reservoir has each cell at the potentials that favour it least, of those that the two crystals allow. A relaxation has settled once its forces are under 0.12 eV/Å and the next step promises under 0.03 eV, or once they are under 0.35 eV/Å and two steps have gained under 0.03 eV.", "check_against_measurements": {"summary": "This method failed its comparison with measurements on such contacts. Against published electron barriers of 28 contacts on ZnO and β-Ga₂O₃, it was 0.57 eV off (root mean square), and 0.28 eV too low on average. The difference between two contacts was 0.75 eV off, which is worse than the 0.25 eV of predicting none, as it makes barriers vary with the metal far more than measured ones do. Compounds and interface energies are unchecked. That comparison came before the search was made to favour stoichiometric faces, and a rerun of most of its cases was still worse than predicting none. The calculated gaps of ZnO and β-Ga₂O₃ are only 2.50 and 4.19 eV, against a measured 3.35 (as quoted in Allen's thesis, University of Canterbury, 2008) and 4.88 (as quoted by Mock et al., Physical Review B 96, 245205, 2017), so hole barriers are probably too low. So these values are this method's, and aren't known to be a real contact's.", "properties": {}}, "notes": ["every interface is clean and at 0 K; the search lets the outer 3 to 4 Å of each crystal mix, which for a reactive metal can take up most or all of the contact, as that may be only 11 Å thick", "the search is short and can miss the lowest arrangement, and the barriers have no image lowering or band bending", "the k-mesh is shifted to leave out the zone's centre, so states at a band's very edge aren't sampled; a negative barrier means that the Fermi level lies in the band, and its size is rough", "VASP supplied the band edges' small steps from the k-mesh to the true extrema, and the spin–orbit shift", "in choosing the cells, any more or less O than a stoichiometric face has was priced at whichever end of the semiconductor's range of chemical potentials favours it least"], "caution": "Some of these results are doubtful; see the notes after them.", "electron_barrier_eV": 0.19, "hole_barrier_eV": 2.31, "hse06_band_gap_eV": 2.5, "interface_energy_J_per_m2": 1.1, "interface_energy_with_no_reservoir_J_per_m2": 1.12, "values_are": "means over the cells", "cells_without_a_result": 0, "barrier_standard_error_eV": 0.14, "barrier_standard_error_is": "from the 0.27 eV by which such a contact's cells usually scatter", "chemical_potentials_against_the_elements_eV": {"Zn": -1.64, "O": -1.64, "Pd": -0.66, "Ga": -0.66}, "cells": [{"contact_face": "(100)", "contact_strains_percent": [6.6, -0.9], "area_angstrom2": 50.8, "formula": "Ga24O48Pd24Zn48", "electron_barrier_eV": 0.39, "hole_barrier_eV": 2.11, "interface_energy_J_per_m2": 1.04, "k_mesh": [6, 4, 1], "largest_force_eV_per_angstrom": 0.107, "relaxation_settled": true, "thickest_mixed_layer_angstrom": 0.0, "contact_atoms": 48, "contact_atoms_over_3.6_angstrom_from_the_semiconductors": 32, "structure_from_the_learned_potential": {"lattice_angstrom": [[0.0, 5.226, 0.0], [-9.716, 0.0, 0.0], [-0.749, 0.001, 36.957]], "species": ["Ga", "Ga", "Pd", "Pd", "Pd", "Pd", "Ga", "Ga", "Pd", "Pd", "Ga", "Ga", "Zn", "Zn", "O", "Zn", "O", "O", "O", "Zn", "O", "O", "Zn", "Zn", "O", "Zn", "Zn", "Zn", "O", "O", "O", "O", "O", "Zn", "Zn", "Zn", "Zn", "O", "Zn", "O", "Zn", "O", "Zn", "O", "Zn", "O", "Zn", "O", "Zn", "O", "Zn", "O", "Zn", "O", "Zn", "O", "Zn", "O", "Zn", "O", "Zn", "O", "Zn", "O", "Zn", "O", "Zn", "O", "Zn", "O", "Zn", "O", "Zn", "O", "Zn", "O", "Zn", "O", "Zn", "O", "Zn", "O", "Zn", "O", "Zn", "Zn", "Zn", "O", "O", "O", "O", "O", "Zn", "Zn", "Zn", "O", "Zn", "Zn", "O", "O", "O", "Zn", "O", "O", "Zn", "O", "Zn", "Zn", "Ga", "Ga", "Pd", "Pd", "Ga", "Ga", "Pd", "Pd", "Pd", "Pd", "Ga", "Ga", "Ga", "Ga", "Pd", "Pd", "Pd", "Pd", "Ga", "Ga", "Ga", "Ga", "Pd", "Pd", "Pd", "Pd", "Ga", "Ga", "Ga", "Ga", "Pd", "Pd", "Pd", "Pd", "Ga", "Ga"], "cartesian_positions_angstrom": [[-0.976, 1.826, -14.55], [-5.76, 1.831, -14.437], [-8.237, 2.883, -14.438], [-3.369, 2.947, -14.373], [-7.227, 0.231, -12.935], [-2.406, 0.258, -12.956], [-0.015, 4.378, -12.926], [-4.836, 4.584, -12.876], [-9.681, 1.615, -12.277], [-4.884, 1.967, -12.097], [-2.249, 2.76, -12.063], [-7.362, 2.771, -12.035], [-8.079, 0.063, -10.425], [-1.627, 0.084, -10.432], [-8.002, 3.244, -10.268], [-4.868, 5.214, -10.248], [-1.727, 3.265, -10.267], [-4.854, 3.25, -10.156], [-9.711, 0.611, -9.408], [-9.722, 2.605, -9.438], [-3.219, 0.617, -9.339], [-6.504, 0.606, -9.318], [-6.427, 2.574, -9.221], [-3.285, 2.586, -9.22], [-0.001, 3.226, -7.566], [-9.717, 5.214, -7.514], [-3.226, 5.22, -7.45], [-6.494, 5.213, -7.436], [-6.485, 3.238, -7.402], [-3.232, 3.244, -7.402], [-1.596, 0.627, -6.554], [-4.857, 0.626, -6.544], [-8.126, 0.625, -6.548], [-8.137, 2.606, -6.535], [-1.581, 2.608, -6.534], [-4.858, 2.604, -6.486], [-4.858, 0.009, -4.659], [-4.858, 3.259, -4.648], [-1.617, 0.007, -4.668], [-1.614, 3.25, -4.68], [-8.1, 0.005, -4.664], [-8.102, 3.249, -4.681], [-6.478, 2.62, -3.74], [-6.478, 0.64, -3.74], [-3.239, 2.62, -3.74], [-3.239, 0.64, -3.74], [0.0, 2.62, -3.74], [0.0, 0.64, -3.74], [-3.239, 0.008, -1.87], [-3.239, 3.253, -1.87], [0.0, 0.008, -1.87], [0.0, 3.253, -1.87], [-6.478, 0.008, -1.87], [-6.478, 3.253, -1.87], [-4.858, 2.62, -0.935], [-4.858, 0.64, -0.935], [-1.619, 2.62, -0.935], [-1.619, 0.64, -0.935], [-8.097, 2.62, -0.935], [-8.097, 0.64, -0.935], [-1.619, 0.008, 0.935], [-1.619, 3.253, 0.935], [-8.097, 0.008, 0.935], [-8.097, 3.253, 0.935], [-4.858, 0.008, 0.935], [-4.858, 3.253, 0.935], [-3.239, 2.62, 1.87], [-3.239, 0.64, 1.87], [0.0, 2.62, 1.87], [0.0, 0.64, 1.87], [-6.478, 2.62, 1.87], [-6.478, 0.64, 1.87], [0.0, 0.008, 3.74], [0.0, 3.253, 3.74], [-6.478, 0.008, 3.74], [-6.478, 3.253, 3.74], [-3.239, 0.008, 3.74], [-3.239, 3.253, 3.74], [-1.62, 2.624, 4.659], [-1.62, 0.647, 4.647], [-8.094, 2.62, 4.664], [-8.092, 0.638, 4.679], [-4.861, 2.622, 4.669], [-4.864, 0.639, 4.68], [-1.622, 5.221, 6.486], [-8.057, 5.223, 6.534], [-4.898, 5.226, 6.535], [-8.068, 3.242, 6.547], [-1.621, 3.244, 6.542], [-4.882, 3.245, 6.554], [-3.246, 0.637, 7.403], [-9.71, 0.631, 7.4], [-9.7, 2.607, 7.434], [-3.252, 2.614, 7.45], [-6.478, 2.608, 7.515], [-6.478, 0.62, 7.565], [-0.053, 5.194, 9.218], [-3.192, 5.206, 9.223], [-9.689, 3.226, 9.315], [-3.256, 3.237, 9.338], [-6.484, 3.233, 9.408], [-6.476, 5.227, 9.436], [-1.622, 0.645, 10.158], [-4.753, 0.663, 10.264], [-1.606, 2.609, 10.25], [-8.196, 0.639, 10.267], [-4.85, 2.708, 10.425], [-8.117, 2.684, 10.422], [-8.84, 0.171, 12.031], [-4.242, 0.157, 12.06], [-1.604, 4.578, 12.094], [-6.521, 4.228, 12.27], [-1.648, 1.98, 12.874], [-6.47, 1.767, 12.924], [-4.082, 2.872, 12.95], [-8.976, 2.852, 12.927], [-3.111, 0.338, 14.364], [-7.961, 0.274, 14.431], [-0.721, 4.447, 14.433], [-5.508, 4.438, 14.544], [-7.995, 2.802, 15.309], [-3.122, 2.799, 15.335], [-0.656, 1.776, 15.35], [-5.525, 1.803, 15.399], [-1.711, 4.416, 16.773], [-6.573, 4.397, 16.82], [-8.958, 0.204, 16.844], [-4.089, 0.208, 16.832], [-1.666, 1.891, 17.696], [-6.524, 1.882, 17.736], [-8.995, 2.907, 17.766], [-4.138, 2.917, 17.785], [-7.956, 0.295, 19.183], [-3.097, 0.306, 19.165], [-0.71, 4.493, 19.215], [-5.568, 4.503, 19.254], [-7.995, 2.816, 20.108], [-3.147, 2.821, 20.119], [-0.662, 1.782, 20.13], [-5.525, 1.803, 20.178], [-1.709, 4.417, 21.553], [-6.579, 4.388, 21.6], [-8.957, 0.19, 21.643], [-4.115, 0.185, 21.616]]}, "structure_relaxed_in_r2scan": {"lattice_angstrom": [[0.0, 5.226, 0.0], [-9.716, 0.0, 0.0], [-0.742, 0.007, 36.978]], "species": ["Ga", "Ga", "Pd", "Pd", "Pd", "Pd", "Ga", "Ga", "Pd", "Pd", "Ga", "Ga", "Zn", "Zn", "O", "Zn", "O", "O", "O", "Zn", "O", "O", "Zn", "Zn", "O", "Zn", "Zn", "Zn", "O", "O", "O", "O", "O", "Zn", "Zn", "Zn", "Zn", "O", "Zn", "O", "Zn", "O", "Zn", "O", "Zn", "O", "Zn", "O", "Zn", "O", "Zn", "O", "Zn", "O", "Zn", "O", "Zn", "O", "Zn", "O", "Zn", "O", "Zn", "O", "Zn", "O", "Zn", "O", "Zn", "O", "Zn", "O", "Zn", "O", "Zn", "O", "Zn", "O", "Zn", "O", "Zn", "O", "Zn", "O", "Zn", "Zn", "Zn", "O", "O", "O", "O", "O", "Zn", "Zn", "Zn", "O", "Zn", "Zn", "O", "O", "O", "Zn", "O", "O", "Zn", "O", "Zn", "Zn", "Ga", "Ga", "Pd", "Pd", "Ga", "Ga", "Pd", "Pd", "Pd", "Pd", "Ga", "Ga", "Ga", "Ga", "Pd", "Pd", "Pd", "Pd", "Ga", "Ga", "Ga", "Ga", "Pd", "Pd", "Pd", "Pd", "Ga", "Ga", "Ga", "Ga", "Pd", "Pd", "Pd", "Pd", "Ga", "Ga"], "cartesian_positions_angstrom": [[-0.994, 1.837, -14.56], [-5.779, 1.848, -14.455], [-8.273, 2.902, -14.425], [-3.395, 2.982, -14.332], [-7.224, 0.251, -12.933], [-2.387, 0.254, -12.948], [-0.011, 4.375, -12.925], [-4.833, 4.669, -12.931], [-9.682, 1.577, -12.276], [-4.883, 1.972, -12.092], [-2.235, 2.761, -12.058], [-7.4, 2.742, -12.027], [-8.073, 0.077, -10.436], [-1.622, 0.087, -10.434], [-7.986, 3.272, -10.248], [-4.87, 5.228, -10.276], [-1.725, 3.275, -10.252], [-4.851, 3.278, -10.127], [-9.705, 0.62, -9.4], [-9.715, 2.614, -9.46], [-3.213, 0.623, -9.34], [-6.504, 0.623, -9.317], [-6.421, 2.593, -9.22], [-3.283, 2.594, -9.225], [0.001, 3.227, -7.562], [-9.714, 5.215, -7.531], [-3.224, 5.219, -7.473], [-6.491, 5.218, -7.457], [-6.484, 3.245, -7.382], [-3.229, 3.246, -7.386], [-1.595, 0.625, -6.55], [-4.854, 0.627, -6.541], [-8.123, 0.625, -6.543], [-8.138, 2.604, -6.543], [-1.577, 2.605, -6.543], [-4.855, 2.604, -6.492], [-4.858, 0.008, -4.671], [-4.858, 3.258, -4.639], [-1.617, 0.005, -4.68], [-1.613, 3.248, -4.674], [-8.1, 0.003, -4.675], [-8.104, 3.248, -4.673], [-6.478, 2.62, -3.74], [-6.478, 0.64, -3.74], [-3.239, 2.62, -3.74], [-3.239, 0.64, -3.74], [0.0, 2.62, -3.74], [0.0, 0.64, -3.74], [-3.239, 0.008, -1.87], [-3.239, 3.253, -1.87], [0.0, 0.008, -1.87], [0.0, 3.253, -1.87], [-6.478, 0.008, -1.87], [-6.478, 3.253, -1.87], [-4.858, 2.62, -0.935], [-4.858, 0.64, -0.935], [-1.619, 2.62, -0.935], [-1.619, 0.64, -0.935], [-8.097, 2.62, -0.935], [-8.097, 0.64, -0.935], [-1.619, 0.008, 0.935], [-1.619, 3.253, 0.935], [-8.097, 0.008, 0.935], [-8.097, 3.253, 0.935], [-4.858, 0.008, 0.935], [-4.858, 3.253, 0.935], [-3.239, 2.62, 1.87], [-3.239, 0.64, 1.87], [0.0, 2.62, 1.87], [0.0, 0.64, 1.87], [-6.478, 2.62, 1.87], [-6.478, 0.64, 1.87], [0.0, 0.008, 3.74], [0.0, 3.253, 3.74], [-6.478, 0.008, 3.74], [-6.478, 3.253, 3.74], [-3.239, 0.008, 3.74], [-3.239, 3.253, 3.74], [-1.62, 2.621, 4.67], [-1.62, 0.646, 4.637], [-8.094, 2.617, 4.674], [-8.09, 0.636, 4.671], [-4.86, 2.619, 4.679], [-4.865, 0.637, 4.673], [-1.622, 5.22, 6.49], [-8.055, 5.22, 6.541], [-4.9, 5.221, 6.542], [-8.07, 3.241, 6.541], [-1.623, 3.243, 6.539], [-4.882, 3.241, 6.549], [-3.248, 0.638, 7.384], [-9.709, 0.636, 7.378], [-9.702, 2.608, 7.454], [-3.252, 2.611, 7.471], [-6.48, 2.606, 7.528], [-6.478, 0.619, 7.559], [-0.057, 5.21, 9.216], [-3.194, 5.213, 9.224], [-9.689, 3.241, 9.312], [-3.263, 3.242, 9.337], [-6.488, 3.239, 9.396], [-6.48, 5.233, 9.457], [-1.626, 0.671, 10.123], [-4.753, 0.67, 10.247], [-1.606, 2.622, 10.272], [-8.208, 0.665, 10.242], [-4.854, 2.708, 10.428], [-8.12, 2.696, 10.431], [-8.797, 0.136, 12.021], [-4.249, 0.154, 12.052], [-1.598, 4.59, 12.085], [-6.517, 4.193, 12.268], [-1.65, 2.063, 12.924], [-6.472, 1.766, 12.916], [-4.096, 2.873, 12.941], [-8.975, 2.868, 12.924], [-3.087, 0.374, 14.323], [-7.927, 0.294, 14.417], [-0.704, 4.465, 14.448], [-5.488, 4.456, 14.551], [-7.988, 2.798, 15.326], [-3.135, 2.816, 15.347], [-0.631, 1.765, 15.364], [-5.499, 1.781, 15.407], [-1.709, 4.386, 16.763], [-6.573, 4.375, 16.806], [-8.934, 0.201, 16.844], [-4.053, 0.212, 16.832], [-1.654, 1.891, 17.696], [-6.515, 1.88, 17.734], [-9.002, 2.929, 17.783], [-4.157, 2.943, 17.803], [-7.94, 0.316, 19.183], [-3.07, 0.33, 19.164], [-0.711, 4.493, 19.232], [-5.573, 4.505, 19.27], [-8.008, 2.814, 20.122], [-3.173, 2.825, 20.134], [-0.653, 1.763, 20.16], [-5.517, 1.773, 20.204], [-1.726, 4.395, 21.56], [-6.595, 4.378, 21.604], [-8.953, 0.187, 21.641], [-4.09, 0.203, 21.62]]}}, {"contact_face": "(110)", "contact_strains_percent": [6.6, -6.6], "area_angstrom2": 33.8, "formula": "Ga16O32Pd16Zn32", "electron_barrier_eV": 0.11, "hole_barrier_eV": 2.39, "interface_energy_J_per_m2": 0.98, "k_mesh": [6, 4, 1], "largest_force_eV_per_angstrom": 0.076, "relaxation_settled": true, "thickest_mixed_layer_angstrom": 0.0, "contact_atoms": 32, "contact_atoms_over_3.6_angstrom_from_the_semiconductors": 24, "structure_from_the_learned_potential": {"lattice_angstrom": [[0.0, 5.226, 0.0], [-6.478, 0.0, 0.0], [-2.952, -0.005, 37.009]], "species": ["Ga", "Pd", "Ga", "Pd", "Pd", "Pd", "Ga", "Ga", "Zn", "Zn", "O", "O", "O", "Zn", "O", "Zn", "Zn", "O", "Zn", "O", "O", "O", "Zn", "Zn", "Zn", "O", "Zn", "O", "Zn", "O", "Zn", "O", "Zn", "O", "Zn", "O", "Zn", "O", "Zn", "O", "Zn", "O", "Zn", "O", "Zn", "O", "Zn", "O", "Zn", "O", "Zn", "O", "Zn", "O", "Zn", "O", "Zn", "Zn", "O", "O", "O", "Zn", "O", "Zn", "Zn", "O", "Zn", "O", "O", "O", "Zn", "Zn", "Ga", "Ga", "Pd", "Pd", "Pd", "Ga", "Pd", "Ga", "Ga", "Ga", "Pd", "Pd", "Pd", "Pd", "Ga", "Ga", "Ga", "Ga", "Pd", "Pd", "Pd", "Pd", "Ga", "Ga"], "cartesian_positions_angstrom": [[-5.838, 0.581, -14.808], [-0.038, 3.231, -14.119], [-1.985, 4.877, -14.059], [-2.785, 2.043, -13.482], [-4.263, 4.74, -13.146], [-0.274, 0.691, -12.45], [-4.834, 2.385, -12.103], [-1.234, 2.993, -11.919], [-4.95, 5.216, -10.508], [-1.627, 0.135, -10.314], [-4.866, 3.179, -10.305], [-1.576, 3.326, -10.121], [-3.306, 0.602, -9.434], [-3.255, 2.579, -9.325], [-6.456, 0.608, -9.298], [-6.414, 2.569, -9.224], [-3.258, 5.215, -7.521], [-3.244, 3.227, -7.492], [-6.477, 5.209, -7.424], [-6.466, 3.231, -7.415], [-1.648, 0.617, -6.563], [-4.844, 0.619, -6.542], [-1.634, 2.598, -6.522], [-4.836, 2.595, -6.502], [-4.856, 0.006, -4.657], [-4.855, 3.252, -4.665], [-1.623, 0.007, -4.668], [-1.621, 3.25, -4.677], [0.0, 2.62, -3.74], [0.0, 0.64, -3.74], [-3.239, 2.62, -3.74], [-3.239, 0.64, -3.74], [-3.239, 0.008, -1.87], [-3.239, 3.253, -1.87], [0.0, 0.008, -1.87], [0.0, 3.253, -1.87], [-4.858, 2.62, -0.935], [-4.858, 0.64, -0.935], [-1.619, 2.62, -0.935], [-1.619, 0.64, -0.935], [-1.619, 0.008, 0.935], [-1.619, 3.253, 0.935], [-4.858, 0.008, 0.935], [-4.858, 3.253, 0.935], [-3.239, 2.62, 1.87], [-3.239, 0.64, 1.87], [0.0, 2.62, 1.87], [0.0, 0.64, 1.87], [0.0, 0.008, 3.74], [0.0, 3.253, 3.74], [-3.239, 0.008, 3.74], [-3.239, 3.253, 3.74], [-1.622, 2.62, 4.658], [-1.622, 0.64, 4.664], [-4.854, 2.622, 4.669], [-4.856, 0.638, 4.676], [-1.64, 5.212, 6.503], [-4.842, 5.215, 6.522], [-1.632, 3.237, 6.542], [-4.827, 3.234, 6.563], [-0.01, 0.624, 7.414], [0.001, 2.602, 7.426], [-3.233, 0.62, 7.492], [-3.217, 2.608, 7.522], [-0.061, 5.19, 9.224], [-0.019, 3.228, 9.298], [-3.218, 5.198, 9.324], [-3.168, 3.22, 9.435], [-4.898, 0.72, 10.118], [-1.608, 0.576, 10.302], [-4.848, 2.756, 10.311], [-1.524, 2.612, 10.51], [-5.224, 0.386, 11.917], [-1.625, 5.004, 12.094], [-6.186, 3.309, 12.448], [-2.195, 2.128, 13.148], [-3.67, 4.663, 13.477], [-4.474, 2.271, 14.054], [-6.42, 0.621, 14.115], [-0.616, 3.197, 14.808], [-2.269, 0.628, 15.239], [-4.853, 4.85, 15.846], [-2.925, 3.218, 15.92], [-5.492, 2.108, 16.584], [-0.645, 4.748, 16.897], [-3.225, 0.614, 17.635], [-1.274, 2.231, 17.653], [-3.864, 3.188, 18.29], [-5.543, 0.577, 18.719], [-1.656, 4.839, 19.353], [-6.181, 3.227, 19.372], [-2.282, 2.129, 20.111], [-3.913, 4.72, 20.423], [-6.48, 0.598, 21.085], [-4.555, 2.235, 21.16], [-0.662, 3.232, 21.772]]}, "structure_relaxed_in_r2scan": {"lattice_angstrom": [[0.0, 5.226, 0.0], [-6.478, 0.0, 0.0], [-2.992, 0.009, 37.012]], "species": ["Ga", "Pd", "Ga", "Pd", "Pd", "Pd", "Ga", "Ga", "Zn", "Zn", "O", "O", "O", "Zn", "O", "Zn", "Zn", "O", "Zn", "O", "O", "O", "Zn", "Zn", "Zn", "O", "Zn", "O", "Zn", "O", "Zn", "O", "Zn", "O", "Zn", "O", "Zn", "O", "Zn", "O", "Zn", "O", "Zn", "O", "Zn", "O", "Zn", "O", "Zn", "O", "Zn", "O", "Zn", "O", "Zn", "O", "Zn", "Zn", "O", "O", "O", "Zn", "O", "Zn", "Zn", "O", "Zn", "O", "O", "O", "Zn", "Zn", "Ga", "Ga", "Pd", "Pd", "Pd", "Ga", "Pd", "Ga", "Ga", "Ga", "Pd", "Pd", "Pd", "Pd", "Ga", "Ga", "Ga", "Ga", "Pd", "Pd", "Pd", "Pd", "Ga", "Ga"], "cartesian_positions_angstrom": [[-5.824, 0.6, -14.802], [-0.038, 3.27, -14.1], [-1.976, 4.862, -14.086], [-2.834, 1.968, -13.439], [-4.242, 4.702, -13.118], [-0.267, 0.68, -12.45], [-4.872, 2.399, -12.093], [-1.276, 2.983, -11.947], [-4.947, 5.241, -10.525], [-1.612, 0.165, -10.32], [-4.865, 3.219, -10.285], [-1.568, 3.357, -10.131], [-3.299, 0.622, -9.435], [-3.246, 2.605, -9.351], [-6.448, 0.631, -9.286], [-6.416, 2.593, -9.236], [-3.257, 5.226, -7.548], [-3.24, 3.24, -7.489], [-6.474, 5.216, -7.442], [-6.465, 3.242, -7.402], [-1.649, 0.624, -6.558], [-4.839, 0.626, -6.536], [-1.635, 2.604, -6.532], [-4.832, 2.602, -6.514], [-4.854, 0.005, -4.67], [-4.855, 3.252, -4.657], [-1.624, 0.008, -4.683], [-1.622, 3.251, -4.668], [0.0, 2.62, -3.74], [0.0, 0.64, -3.74], [-3.239, 2.62, -3.74], [-3.239, 0.64, -3.74], [-3.239, 0.008, -1.87], [-3.239, 3.253, -1.87], [0.0, 0.008, -1.87], [0.0, 3.253, -1.87], [-4.858, 2.62, -0.935], [-4.858, 0.64, -0.935], [-1.619, 2.62, -0.935], [-1.619, 0.64, -0.935], [-1.619, 0.008, 0.935], [-1.619, 3.253, 0.935], [-4.858, 0.008, 0.935], [-4.858, 3.253, 0.935], [-3.239, 2.62, 1.87], [-3.239, 0.64, 1.87], [0.0, 2.62, 1.87], [0.0, 0.64, 1.87], [0.0, 0.008, 3.74], [0.0, 3.253, 3.74], [-3.239, 0.008, 3.74], [-3.239, 3.253, 3.74], [-1.623, 2.618, 4.67], [-1.622, 0.64, 4.656], [-4.853, 2.621, 4.683], [-4.856, 0.639, 4.667], [-1.64, 5.217, 6.514], [-4.837, 5.22, 6.532], [-1.633, 3.242, 6.535], [-4.823, 3.239, 6.557], [-0.006, 0.633, 7.4], [0.002, 2.607, 7.441], [-3.232, 0.631, 7.488], [-3.215, 2.617, 7.547], [-0.05, 5.212, 9.234], [-0.019, 3.25, 9.283], [-3.218, 5.223, 9.35], [-3.165, 3.241, 9.434], [-4.896, 0.75, 10.128], [-1.599, 0.613, 10.283], [-4.854, 2.784, 10.315], [-1.518, 2.636, 10.526], [-5.177, 0.371, 11.943], [-1.58, 5.019, 12.091], [-6.185, 3.299, 12.449], [-2.203, 2.095, 13.12], [-3.615, 4.59, 13.438], [-4.469, 2.259, 14.081], [-6.405, 0.662, 14.099], [-0.614, 3.216, 14.804], [-2.246, 0.618, 15.225], [-4.86, 4.839, 15.815], [-2.936, 3.217, 15.89], [-5.517, 2.038, 16.619], [-0.636, 4.718, 16.888], [-3.215, 0.637, 17.588], [-1.282, 2.253, 17.681], [-3.896, 3.221, 18.237], [-5.527, 0.608, 18.774], [-1.666, 4.864, 19.327], [-6.208, 3.25, 19.422], [-2.312, 2.106, 20.121], [-3.907, 4.652, 20.392], [-6.492, 0.605, 21.118], [-4.568, 2.226, 21.195], [-0.708, 3.235, 21.785]]}}, {"contact_face": "(110)", "contact_strains_percent": [6.6, -6.6], "area_angstrom2": 33.8, "formula": "Ga16O32Pd16Zn32", "electron_barrier_eV": 0.2, "hole_barrier_eV": 2.3, "interface_energy_J_per_m2": 1.07, "k_mesh": [6, 4, 1], "largest_force_eV_per_angstrom": 0.105, "relaxation_settled": true, "thickest_mixed_layer_angstrom": 0.0, "contact_atoms": 32, "contact_atoms_over_3.6_angstrom_from_the_semiconductors": 22, "structure_from_the_learned_potential": {"lattice_angstrom": [[0.0, 5.226, 0.0], [-6.478, 0.0, 0.0], [3.076, 0.017, 37.008]], "species": ["Ga", "Ga", "Pd", "Pd", "Pd", "Pd", "Ga", "Ga", "Zn", "Zn", "O", "O", "O", "Zn", "O", "Zn", "Zn", "O", "Zn", "O", "O", "O", "Zn", "Zn", "Zn", "O", "Zn", "O", "Zn", "O", "Zn", "O", "Zn", "O", "Zn", "O", "Zn", "O", "Zn", "O", "Zn", "O", "Zn", "O", "Zn", "O", "Zn", "O", "Zn", "O", "Zn", "O", "Zn", "O", "Zn", "O", "Zn", "Zn", "O", "O", "O", "Zn", "O", "Zn", "Zn", "O", "Zn", "O", "O", "O", "Zn", "Zn", "Ga", "Ga", "Pd", "Pd", "Pd", "Pd", "Ga", "Ga", "Ga", "Ga", "Pd", "Pd", "Pd", "Pd", "Ga", "Ga", "Ga", "Ga", "Pd", "Pd", "Pd", "Pd", "Ga", "Ga"], "cartesian_positions_angstrom": [[-3.951, 5.246, -14.783], [-1.288, 0.896, -14.189], [-3.258, 2.653, -14.066], [-0.576, 3.716, -13.466], [-5.554, 1.039, -13.051], [-2.948, 5.242, -12.496], [-4.901, 3.403, -12.194], [-1.87, 2.319, -11.91], [-4.782, 0.173, -10.451], [-1.588, 5.192, -10.33], [-4.862, 3.289, -10.258], [-1.662, 3.153, -10.208], [-6.439, 0.592, -9.407], [-6.452, 2.573, -9.33], [-3.223, 0.615, -9.305], [-3.31, 2.589, -9.244], [-6.464, 5.212, -7.5], [-0.001, 3.227, -7.493], [-3.242, 5.217, -7.434], [-3.25, 3.24, -7.428], [-1.598, 0.62, -6.556], [-4.871, 0.627, -6.543], [-1.611, 2.601, -6.525], [-4.878, 2.606, -6.507], [-4.86, 0.008, -4.656], [-4.86, 3.255, -4.667], [-1.616, 0.006, -4.665], [-1.618, 3.25, -4.677], [0.0, 2.62, -3.74], [0.0, 0.64, -3.74], [-3.239, 2.62, -3.74], [-3.239, 0.64, -3.74], [-3.239, 0.008, -1.87], [-3.239, 3.253, -1.87], [0.0, 0.008, -1.87], [0.0, 3.253, -1.87], [-4.858, 2.62, -0.935], [-4.858, 0.64, -0.935], [-1.619, 2.62, -0.935], [-1.619, 0.64, -0.935], [-1.619, 0.008, 0.935], [-1.619, 3.253, 0.935], [-4.858, 0.008, 0.935], [-4.858, 3.253, 0.935], [-3.239, 2.62, 1.87], [-3.239, 0.64, 1.87], [0.0, 2.62, 1.87], [0.0, 0.64, 1.87], [0.0, 0.008, 3.74], [0.0, 3.253, 3.74], [-3.239, 0.008, 3.74], [-3.239, 3.253, 3.74], [-1.617, 2.623, 4.658], [-1.617, 0.644, 4.665], [-4.861, 2.622, 4.667], [-4.86, 0.64, 4.676], [-1.602, 5.225, 6.506], [-4.868, 5.221, 6.525], [-1.608, 3.246, 6.542], [-4.881, 3.24, 6.556], [-3.23, 0.636, 7.426], [-3.237, 2.614, 7.437], [-6.479, 0.622, 7.491], [-0.014, 2.607, 7.5], [-3.174, 5.213, 9.244], [-3.256, 3.238, 9.305], [-0.028, 5.196, 9.326], [-0.039, 3.214, 9.406], [-4.82, 0.555, 10.204], [-1.62, 0.686, 10.254], [-4.892, 2.594, 10.338], [-1.694, 2.797, 10.444], [-4.616, 4.94, 11.902], [-1.574, 0.804, 12.185], [-3.518, 2.652, 12.49], [-0.914, 3.673, 13.05], [-5.901, 1.124, 13.456], [-3.221, 0.054, 14.053], [-5.179, 3.517, 14.189], [-2.518, 2.645, 14.776], [-0.906, 5.179, 15.198], [-4.782, 0.965, 15.834], [-0.252, 2.583, 15.937], [-4.139, 3.716, 16.589], [-2.518, 1.078, 16.878], [-6.417, 5.212, 17.613], [-1.889, 3.594, 17.672], [-5.773, 2.649, 18.295], [-4.102, 5.26, 18.709], [-1.506, 0.982, 19.328], [-3.456, 2.597, 19.389], [-0.88, 3.694, 20.122], [-5.734, 1.104, 20.416], [-3.143, 5.2, 21.067], [-5.093, 3.583, 21.165], [-2.491, 2.567, 21.8]]}, "structure_relaxed_in_r2scan": {"lattice_angstrom": [[0.0, 5.226, 0.0], [-6.478, 0.0, 0.0], [3.146, 0.034, 36.992]], "species": ["Ga", "Ga", "Pd", "Pd", "Pd", "Pd", "Ga", "Ga", "Zn", "Zn", "O", "O", "O", "Zn", "O", "Zn", "Zn", "O", "Zn", "O", "O", "O", "Zn", "Zn", "Zn", "O", "Zn", "O", "Zn", "O", "Zn", "O", "Zn", "O", "Zn", "O", "Zn", "O", "Zn", "O", "Zn", "O", "Zn", "O", "Zn", "O", "Zn", "O", "Zn", "O", "Zn", "O", "Zn", "O", "Zn", "O", "Zn", "Zn", "O", "O", "O", "Zn", "O", "Zn", "Zn", "O", "Zn", "O", "O", "O", "Zn", "Zn", "Ga", "Ga", "Pd", "Pd", "Pd", "Pd", "Ga", "Ga", "Ga", "Ga", "Pd", "Pd", "Pd", "Pd", "Ga", "Ga", "Ga", "Ga", "Pd", "Pd", "Pd", "Pd", "Ga", "Ga"], "cartesian_positions_angstrom": [[-3.994, 5.211, -14.753], [-1.325, 0.892, -14.229], [-3.246, 2.618, -14.031], [-0.569, 3.79, -13.415], [-5.619, 1.088, -12.998], [-2.991, 5.273, -12.48], [-4.873, 3.426, -12.204], [-1.799, 2.281, -11.92], [-4.778, 0.189, -10.444], [-1.586, 5.208, -10.366], [-4.849, 3.313, -10.255], [-1.646, 3.176, -10.217], [-6.437, 0.608, -9.405], [-6.442, 2.594, -9.347], [-3.216, 0.631, -9.296], [-3.291, 2.605, -9.27], [-6.462, 5.219, -7.523], [0.003, 3.234, -7.485], [-3.238, 5.219, -7.453], [-3.245, 3.242, -7.424], [-1.594, 0.622, -6.549], [-4.869, 0.628, -6.536], [-1.608, 2.602, -6.538], [-4.873, 2.606, -6.521], [-4.861, 0.006, -4.671], [-4.86, 3.252, -4.66], [-1.616, 0.005, -4.679], [-1.618, 3.248, -4.67], [0.0, 2.62, -3.74], [0.0, 0.64, -3.74], [-3.239, 2.62, -3.74], [-3.239, 0.64, -3.74], [-3.239, 0.008, -1.87], [-3.239, 3.253, -1.87], [0.0, 0.008, -1.87], [0.0, 3.253, -1.87], [-4.858, 2.62, -0.935], [-4.858, 0.64, -0.935], [-1.619, 2.62, -0.935], [-1.619, 0.64, -0.935], [-1.619, 0.008, 0.935], [-1.619, 3.253, 0.935], [-4.858, 0.008, 0.935], [-4.858, 3.253, 0.935], [-3.239, 2.62, 1.87], [-3.239, 0.64, 1.87], [0.0, 2.62, 1.87], [0.0, 0.64, 1.87], [0.0, 0.008, 3.74], [0.0, 3.253, 3.74], [-3.239, 0.008, 3.74], [-3.239, 3.253, 3.74], [-1.617, 2.62, 4.671], [-1.618, 0.641, 4.659], [-4.862, 2.619, 4.68], [-4.86, 0.637, 4.669], [-1.608, 5.224, 6.521], [-4.873, 5.22, 6.538], [-1.611, 3.246, 6.535], [-4.887, 3.24, 6.549], [-3.236, 0.637, 7.424], [-3.241, 2.614, 7.453], [-6.484, 0.629, 7.484], [-0.019, 2.614, 7.524], [-3.194, 5.229, 9.271], [-3.266, 3.255, 9.295], [-0.044, 5.218, 9.347], [-0.047, 3.232, 9.406], [-4.84, 0.576, 10.216], [-1.637, 0.711, 10.255], [-4.896, 2.608, 10.363], [-1.706, 2.814, 10.446], [-4.691, 4.91, 11.92], [-1.621, 0.827, 12.204], [-3.501, 2.677, 12.481], [-0.878, 3.72, 13.005], [-5.927, 1.193, 13.416], [-3.253, 0.027, 14.035], [-5.171, 3.521, 14.23], [-2.51, 2.622, 14.756], [-0.931, 5.166, 15.182], [-4.775, 0.974, 15.816], [-0.251, 2.559, 15.91], [-4.112, 3.764, 16.613], [-2.523, 1.104, 16.862], [-6.424, 5.163, 17.568], [-1.882, 3.559, 17.696], [-5.741, 2.613, 18.248], [-4.106, 5.226, 18.747], [-1.483, 0.95, 19.298], [-3.421, 2.552, 19.427], [-0.842, 3.721, 20.133], [-5.731, 1.154, 20.385], [-3.11, 5.18, 21.082], [-5.065, 3.596, 21.177], [-2.429, 2.561, 21.813]]}}, {"contact_face": "(100)", "contact_strains_percent": [6.6, -0.9], "area_angstrom2": 50.8, "formula": "Ga29O48Pd28Zn48", "electron_barrier_eV": 0.07, "hole_barrier_eV": 2.43, "interface_energy_J_per_m2": 1.29, "rough_electron_barriers_at_the_semiconductors_upper_and_lower_faces_from_the_field_in_its_middle_eV": [-0.05, 0.18], "k_mesh": [6, 4, 1], "largest_force_eV_per_angstrom": 0.061, "relaxation_settled": true, "thickest_mixed_layer_angstrom": 0.0, "contact_atoms": 57, "contact_atoms_over_3.6_angstrom_from_the_semiconductors": 42, "structure_from_the_learned_potential": {"lattice_angstrom": [[0.0, 5.226, 0.0], [-9.716, 0.0, 0.0], [-4.514, -0.324, 39.998]], "species": ["Ga", "Ga", "Pd", "Pd", "Pd", "Pd", "Ga", "Ga", "Pd", "Pd", "Ga", "Ga", "Zn", "O", "Zn", "O", "O", "Zn", "Zn", "O", "O", "O", "Zn", "Zn", "O", "Zn", "Zn", "O", "O", "Zn", "O", "O", "O", "Zn", "Zn", "Zn", "Zn", "O", "Zn", "O", "Zn", "O", "Zn", "O", "Zn", "O", "Zn", "O", "Zn", "O", "Zn", "O", "Zn", "O", "Zn", "O", "Zn", "O", "Zn", "O", "Zn", "O", "Zn", "O", "Zn", "O", "Zn", "O", "Zn", "O", "Zn", "O", "Zn", "O", "Zn", "O", "Zn", "O", "Zn", "O", "Zn", "O", "Zn", "O", "Zn", "Zn", "Zn", "O", "O", "O", "O", "O", "Zn", "Zn", "O", "Zn", "Zn", "Zn", "O", "O", "Zn", "O", "O", "O", "Zn", "Zn", "O", "Zn", "Ga", "Ga", "Ga", "Pd", "Pd", "Ga", "Ga", "Pd", "Pd", "Pd", "Pd", "Ga", "Ga", "Ga", "Ga", "Pd", "Pd", "Pd", "Pd", "Ga", "Ga", "Ga", "Ga", "Pd", "Pd", "Pd", "Pd", "Ga", "Ga", "Ga", "Ga", "Pd", "Pd", "Pd", "Pd", "Ga", "Ga", "Ga", "Ga", "Pd", "Pd", "Pd", "Pd", "Ga", "Ga"], "cartesian_positions_angstrom": [[-4.682, 4.888, -14.697], [-9.517, 4.901, -14.582], [-5.704, 2.389, -14.544], [-0.782, 2.348, -14.497], [-3.18, 3.389, -13.253], [-8.044, 3.366, -12.977], [-2.28, 0.714, -12.982], [-7.165, 0.742, -12.909], [-4.693, 0.794, -12.487], [-9.584, 0.682, -12.288], [-5.433, 3.41, -12.142], [-0.777, 3.298, -12.111], [-1.587, 0.105, -10.339], [-1.532, 3.279, -10.328], [-8.113, 5.159, -10.275], [-4.955, 3.228, -10.255], [-8.1, 3.23, -10.248], [-4.873, 5.237, -10.106], [-3.217, 2.632, -9.468], [-3.198, 0.648, -9.354], [-0.003, 0.634, -9.287], [-6.524, 0.603, -9.293], [-6.575, 2.572, -9.285], [-9.648, 2.6, -9.282], [-3.234, 3.231, -7.578], [-3.22, 5.21, -7.458], [-0.006, 5.212, -7.419], [-0.006, 3.24, -7.44], [-6.475, 3.225, -7.441], [-6.492, 5.197, -7.406], [-4.842, 0.622, -6.555], [-1.631, 0.634, -6.53], [-8.104, 0.63, -6.516], [-4.826, 2.608, -6.556], [-1.648, 2.614, -6.546], [-8.1, 2.608, -6.504], [-4.856, 0.003, -4.662], [-4.852, 3.245, -4.694], [-1.62, 0.002, -4.651], [-1.624, 3.247, -4.686], [-8.098, 0.002, -4.641], [-8.097, 3.253, -4.657], [-6.478, 2.62, -3.74], [-6.478, 0.64, -3.74], [-3.239, 2.62, -3.74], [-3.239, 0.64, -3.74], [0.0, 2.62, -3.74], [0.0, 0.64, -3.74], [-3.239, 0.008, -1.87], [-3.239, 3.253, -1.87], [0.0, 0.008, -1.87], [0.0, 3.253, -1.87], [-6.478, 0.008, -1.87], [-6.478, 3.253, -1.87], [-4.858, 2.62, -0.935], [-4.858, 0.64, -0.935], [-1.619, 2.62, -0.935], [-1.619, 0.64, -0.935], [-8.097, 2.62, -0.935], [-8.097, 0.64, -0.935], [-1.619, 0.008, 0.935], [-1.619, 3.253, 0.935], [-8.097, 0.008, 0.935], [-8.097, 3.253, 0.935], [-4.858, 0.008, 0.935], [-4.858, 3.253, 0.935], [-3.239, 2.62, 1.87], [-3.239, 0.64, 1.87], [0.0, 2.62, 1.87], [0.0, 0.64, 1.87], [-6.478, 2.62, 1.87], [-6.478, 0.64, 1.87], [0.0, 0.008, 3.74], [0.0, 3.253, 3.74], [-6.478, 0.008, 3.74], [-6.478, 3.253, 3.74], [-3.239, 0.008, 3.74], [-3.239, 3.253, 3.74], [-1.616, 2.619, 4.656], [-1.618, 0.639, 4.676], [-8.099, 2.627, 4.678], [-8.104, 0.643, 4.679], [-4.859, 2.619, 4.649], [-4.856, 0.643, 4.657], [-4.842, 5.221, 6.499], [-1.6, 5.221, 6.522], [-8.148, 5.228, 6.528], [-4.855, 3.244, 6.53], [-1.598, 3.243, 6.538], [-8.117, 3.243, 6.576], [-6.484, 0.636, 7.385], [-3.226, 0.625, 7.449], [-3.228, 2.602, 7.422], [-6.468, 2.61, 7.45], [-0.022, 0.625, 7.54], [-0.015, 2.611, 7.516], [-6.498, 5.18, 9.182], [-3.192, 5.198, 9.278], [-3.209, 3.226, 9.29], [-6.424, 3.214, 9.356], [-0.058, 5.229, 9.406], [-0.05, 3.245, 9.418], [-4.868, 0.609, 10.132], [-8.072, 0.657, 10.157], [-8.091, 2.677, 10.287], [-4.772, 2.611, 10.357], [-1.673, 0.642, 10.383], [-1.67, 2.691, 10.429], [-5.144, 4.947, 11.806], [-7.636, 0.413, 12.03], [-1.947, 0.405, 12.307], [-3.19, 3.267, 12.515], [-7.946, 3.151, 12.774], [-0.68, 3.049, 13.14], [-5.545, 2.602, 13.298], [-9.446, 0.58, 13.609], [-4.051, 0.634, 13.742], [-6.753, 4.655, 14.934], [-1.857, 4.618, 15.008], [-2.799, 2.278, 15.006], [-7.741, 1.941, 15.021], [-4.412, 4.634, 15.9], [-9.198, 4.62, 15.86], [-5.334, 2.033, 15.917], [-0.484, 2.063, 15.962], [-2.902, 3.152, 17.394], [-7.74, 3.087, 17.342], [-1.936, 0.466, 17.371], [-6.771, 0.402, 17.347], [-5.278, 3.016, 18.295], [-0.398, 3.057, 18.302], [-4.304, 0.512, 18.34], [-9.156, 0.5, 18.307], [-1.871, 4.636, 19.726], [-6.73, 4.613, 19.706], [-2.841, 2.087, 19.781], [-7.693, 2.066, 19.762], [-4.356, 4.698, 20.686], [-9.212, 4.696, 20.66], [-5.323, 2.003, 20.729], [-0.465, 2.0, 20.709], [-2.902, 3.124, 22.124], [-7.758, 3.126, 22.099], [-1.932, 0.432, 22.16], [-6.77, 0.403, 22.132], [-5.278, 3.029, 23.068], [-0.44, 3.041, 23.038], [-4.284, 0.523, 23.123], [-9.163, 0.527, 23.075], [-1.89, 4.643, 24.524], [-6.697, 4.649, 24.496], [-2.852, 2.072, 24.622], [-7.647, 2.0, 24.499]]}, "structure_relaxed_in_r2scan": {"lattice_angstrom": [[0.0, 5.226, 0.0], [-9.716, 0.0, 0.0], [-4.5, -0.278, 39.968]], "species": ["Ga", "Ga", "Pd", "Pd", "Pd", "Pd", "Ga", "Ga", "Pd", "Pd", "Ga", "Ga", "Zn", "O", "Zn", "O", "O", "Zn", "Zn", "O", "O", "O", "Zn", "Zn", "O", "Zn", "Zn", "O", "O", "Zn", "O", "O", "O", "Zn", "Zn", "Zn", "Zn", "O", "Zn", "O", "Zn", "O", "Zn", "O", "Zn", "O", "Zn", "O", "Zn", "O", "Zn", "O", "Zn", "O", "Zn", "O", "Zn", "O", "Zn", "O", "Zn", "O", "Zn", "O", "Zn", "O", "Zn", "O", "Zn", "O", "Zn", "O", "Zn", "O", "Zn", "O", "Zn", "O", "Zn", "O", "Zn", "O", "Zn", "O", "Zn", "Zn", "Zn", "O", "O", "O", "O", "O", "Zn", "Zn", "O", "Zn", "Zn", "Zn", "O", "O", "Zn", "O", "O", "O", "Zn", "Zn", "O", "Zn", "Ga", "Ga", "Ga", "Pd", "Pd", "Ga", "Ga", "Pd", "Pd", "Pd", "Pd", "Ga", "Ga", "Ga", "Ga", "Pd", "Pd", "Pd", "Pd", "Ga", "Ga", "Ga", "Ga", "Pd", "Pd", "Pd", "Pd", "Ga", "Ga", "Ga", "Ga", "Pd", "Pd", "Pd", "Pd", "Ga", "Ga", "Ga", "Ga", "Pd", "Pd", "Pd", "Pd", "Ga", "Ga"], "cartesian_positions_angstrom": [[-4.668, 4.821, -14.747], [-9.504, 4.846, -14.615], [-5.721, 2.35, -14.519], [-0.799, 2.326, -14.485], [-3.19, 3.366, -13.239], [-8.066, 3.36, -12.934], [-2.312, 0.695, -13.021], [-7.212, 0.727, -12.948], [-4.721, 0.744, -12.529], [-9.62, 0.7, -12.326], [-5.419, 3.38, -12.14], [-0.794, 3.328, -12.122], [-1.566, 0.12, -10.344], [-1.521, 3.302, -10.316], [-8.118, 5.217, -10.31], [-4.948, 3.268, -10.24], [-8.087, 3.294, -10.191], [-4.869, 5.267, -10.119], [-3.209, 2.653, -9.485], [-3.185, 0.668, -9.37], [0.004, 0.664, -9.282], [-6.518, 0.636, -9.302], [-6.558, 2.605, -9.276], [-9.644, 2.633, -9.282], [-3.229, 3.247, -7.573], [-3.213, 5.228, -7.486], [0.001, 5.226, -7.437], [-0.005, 3.256, -7.417], [-6.469, 3.247, -7.413], [-6.491, 5.217, -7.431], [-4.836, 0.631, -6.558], [-1.628, 0.641, -6.529], [-8.099, 0.641, -6.513], [-4.818, 2.616, -6.561], [-1.647, 2.619, -6.552], [-8.098, 2.616, -6.507], [-4.856, 0.007, -4.679], [-4.851, 3.249, -4.685], [-1.62, 0.004, -4.664], [-1.625, 3.249, -4.678], [-8.098, 0.004, -4.653], [-8.097, 3.256, -4.647], [-6.478, 2.62, -3.74], [-6.478, 0.64, -3.74], [-3.239, 2.62, -3.74], [-3.239, 0.64, -3.74], [0.0, 2.62, -3.74], [0.0, 0.64, -3.74], [-3.239, 0.008, -1.87], [-3.239, 3.253, -1.87], [0.0, 0.008, -1.87], [0.0, 3.253, -1.87], [-6.478, 0.008, -1.87], [-6.478, 3.253, -1.87], [-4.858, 2.62, -0.935], [-4.858, 0.64, -0.935], [-1.619, 2.62, -0.935], [-1.619, 0.64, -0.935], [-8.097, 2.62, -0.935], [-8.097, 0.64, -0.935], [-1.619, 0.008, 0.935], [-1.619, 3.253, 0.935], [-8.097, 0.008, 0.935], [-8.097, 3.253, 0.935], [-4.858, 0.008, 0.935], [-4.858, 3.253, 0.935], [-3.239, 2.62, 1.87], [-3.239, 0.64, 1.87], [0.0, 2.62, 1.87], [0.0, 0.64, 1.87], [-6.478, 2.62, 1.87], [-6.478, 0.64, 1.87], [0.0, 0.008, 3.74], [0.0, 3.253, 3.74], [-6.478, 0.008, 3.74], [-6.478, 3.253, 3.74], [-3.239, 0.008, 3.74], [-3.239, 3.253, 3.74], [-1.614, 2.616, 4.669], [-1.616, 0.635, 4.676], [-8.1, 2.627, 4.696], [-8.105, 0.641, 4.68], [-4.86, 2.617, 4.662], [-4.856, 0.64, 4.656], [-4.843, 5.215, 6.508], [-1.588, 5.212, 6.533], [-8.156, 5.224, 6.54], [-4.864, 3.238, 6.538], [-1.59, 3.234, 6.543], [-8.125, 3.239, 6.589], [-6.489, 0.639, 7.376], [-3.221, 0.616, 7.435], [-3.227, 2.592, 7.431], [-6.476, 2.613, 7.487], [-0.022, 0.62, 7.559], [-0.02, 2.61, 7.568], [-6.511, 5.201, 9.185], [-3.185, 5.193, 9.28], [-3.21, 3.223, 9.278], [-6.449, 3.229, 9.382], [-0.051, 5.225, 9.45], [-0.061, 3.237, 9.46], [-4.862, 0.64, 10.073], [-8.068, 0.678, 10.173], [-8.101, 2.692, 10.359], [-4.776, 2.625, 10.364], [-1.681, 0.625, 10.402], [-1.715, 2.686, 10.48], [-5.124, 4.991, 11.771], [-7.605, 0.374, 12.048], [-1.89, 0.283, 12.316], [-3.334, 3.287, 12.525], [-8.088, 3.176, 12.88], [-0.827, 2.904, 13.056], [-5.684, 2.482, 13.191], [-9.423, 0.599, 13.598], [-4.011, 0.662, 13.693], [-6.715, 4.644, 14.925], [-1.849, 4.582, 14.922], [-2.799, 2.241, 15.046], [-7.734, 1.869, 15.071], [-4.382, 4.654, 15.863], [-9.199, 4.619, 15.828], [-5.323, 2.0, 15.864], [-0.47, 2.064, 15.946], [-2.883, 3.198, 17.358], [-7.732, 3.128, 17.316], [-1.888, 0.451, 17.337], [-6.729, 0.411, 17.361], [-5.253, 3.037, 18.235], [-0.381, 3.092, 18.265], [-4.241, 0.575, 18.307], [-9.111, 0.561, 18.279], [-1.831, 4.645, 19.7], [-6.692, 4.598, 19.684], [-2.823, 2.135, 19.777], [-7.667, 2.096, 19.76], [-4.331, 4.726, 20.63], [-9.184, 4.72, 20.612], [-5.305, 1.988, 20.704], [-0.456, 2.006, 20.684], [-2.898, 3.199, 22.103], [-7.763, 3.178, 22.08], [-1.907, 0.464, 22.149], [-6.734, 0.418, 22.125], [-5.266, 3.032, 23.024], [-0.43, 3.032, 23.013], [-4.245, 0.567, 23.11], [-9.126, 0.566, 23.038], [-1.857, 4.64, 24.495], [-6.672, 4.62, 24.466], [-2.845, 2.104, 24.608], [-7.635, 2.007, 24.474]]}}], "notes_on_the_results": {"notes": ["at electron barriers under 0.37 eV the Fermi level is inside r²SCAN's own conduction band, whose electrons may hold the barrier up", "the search could add or remove atoms at the chemical potentials given, as if from a reservoir, and the interface energy includes what that gained; had the two crystals been their only source, with pure elements left over, the same cells would give 1.12 J/m², or less if those elements reacted in turn"]}, "run_times": ["structure search with the learned potential PET-MAD, 5 runs (96 to 200 atoms): 393 to 1,430 s each on 16 vCPUs (AMD EPYC).", "r²SCAN relaxation in our DFT code, 4 runs (96 to 153 atoms): 84 to 324 s each on 16 vCPUs (AMD EPYC).", "r²SCAN single point in our DFT code (144 atoms): 605 s on 16 vCPUs (AMD EPYC).", "r²SCAN single point in our DFT code, 3 runs (96 to 153 atoms): 91 to 295 s each on 16 vCPUs (AMD EPYC, Intel Xeon)."]}